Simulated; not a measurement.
{"formula": "C14H19CrNO2S2", "space_group": "P-1", "property": "Bader charges", "method": {"name": "r²SCAN+rVV10, with Bader's analysis of the density", "program": "our DFT code", "known_error": "In our tests on over 100 crystals, our DFT code's and VASP's mean charges of an element differed by 0.01 e in the median, and by about 0.3 e at most, in perchlorates, where our DFT code's match a calculation with all the electrons."}, "notes": ["Sites are numbered by element in the order of the structure's list, and are given only where an element's atoms differ by 0.05 e or more.", "A Bader charge is not an oxidation state: in a salt it's usually smaller, and in an alloy it also counts how the atoms share the space.", "Our own script averages the atoms' charges, and gives any maximum of the density on a bond between two like atoms of a non-metal or metalloid to those atoms.", "The remaining notes are on the crystal's structure and ground state.", "In a crystal of molecules, the gap in r²SCAN+rVV10 was typically 35 to 45% narrower than by G₀W₀ in our tests."], "structure": {"cell": {"a": 7.601, "b": 9.873, "c": 10.007, "alpha": 79.55, "beta": 82.88, "gamma": 82.6}, "sites": [["N", "2i", 0.124, 0.2505, 0.146], ["H", "2i", 0.0203, 0.0715, 0.1321], ["H", "2i", 0.039, 0.4862, 0.8739], ["H", "2i", 0.0648, 0.8421, 0.5871], ["H", "2i", 0.0427, 0.3308, 0.3208], ["H", "2i", 0.0859, 1.0007, 0.6375], ["H", "2i", 0.0812, 0.5699, 0.2417], ["H", "2i", 0.1278, 0.0482, 0.3655], ["H", "2i", 0.1901, 0.5369, 0.0824], ["H", "2i", 0.2011, 0.7311, 0.9435], ["H", "2i", 0.2357, 0.6893, 0.7767], ["H", "2i", 0.2484, 0.6796, 0.3554], ["H", "2i", 0.2964, 0.8473, 0.8067], ["H", "2i", 0.2766, 0.8435, 0.1086], ["H", "2i", 0.3227, 0.4014, 0.3617], ["H", "2i", 0.3545, 0.227, 0.3356], ["H", "2i", 0.4285, 0.3603, 0.2043], ["H", "2i", 0.4282, 0.7793, 0.522], ["H", "2i", 0.4283, -0.0058, 0.6217], ["H", "2i", 0.4753, 0.0433, 0.1223], ["Cr", "2i", 0.3934, 0.2426, 0.7424], ["C", "2i", 0.0078, 0.9125, 0.6575], ["C", "2i", 0.0136, 0.8461, 0.8066], ["C", "2i", 0.0906, 0.5024, 0.1654], ["C", "2i", 0.141, 0.3539, 0.2334], ["C", "2i", 0.1974, 0.7735, 0.8353], ["C", "2i", 0.2055, 0.2595, 0.644], ["C", "2i", 0.2121, 0.2486, 0.0227], ["C", "2i", 0.3235, 0.3341, 0.2863], ["C", "2i", 0.3209, 0.7691, 0.3274], ["C", "2i", 0.3339, 0.8566, 0.1983], ["C", "2i", 0.3625, 0.4234, 0.6645], ["C", "2i", 0.4157, 0.8228, 0.4163], ["C", "2i", 0.4388, 0.9624, 0.2055], ["C", "2i", 0.4911, 0.9418, 0.3401], ["O", "2i", 0.0872, 0.2759, 0.5774], ["O", "2i", 0.3348, 0.5371, 0.6092], ["S", "2i", 0.1722, 0.1446, 0.9121], ["S", "2i", 0.3772, 0.3473, 0.9442]], "relaxed_in": "r²SCAN+rVV10", "starting_structure": "a measured one from the Crystallography Open Database"}, "values": {"mean_charges_e": {"N": -1.24, "H": 0.04, "Cr": 1.26, "C": 0.13, "O": -1.23, "S": -0.1}, "charges_of_unlike_sites_e": {"H1": 0.05, "H2": 0.03, "H3": 0.03, "H4": 0.05, "H5": 0.02, "H6": 0.02, "H7": 0.03, "H8": 0.02, "H9": 0.02, "H10": 0.03, "H11": 0.11, "H12": 0.01, "H13": 0.1, "H14": 0.03, "H15": 0.0, "H16": 0.03, "H17": 0.1, "H18": 0.07, "H19": 0.1, "C1": -0.02, "C2": 0.35, "C3": -0.03, "C4": 0.35, "C5": -0.02, "C6": 0.87, "C7": 0.18, "C8": -0.02, "C9": -0.14, "C10": -0.13, "C11": 0.87, "C12": -0.16, "C13": -0.14, "C14": -0.17}, "mean_basin_volumes_Å3": {"N": 10.3, "H": 6.3, "Cr": 8.6, "C": 9.4, "O": 19.0, "S": 26.5}}, "ground_state": {"method": "r²SCAN+rVV10", "program": "our DFT code", "energy_above_hull_meV_per_atom": 192, "magnetic_order": "none"}, "notes_on_the_results": {"notes": ["The remaining notes are on the crystal's structure and ground state.", "Its volume ends 5% smaller than in the measured structure from which it began. The calculation leaves out thermal and zero-point expansion."]}, "run_times": {"this_property": ["Our DFT code, r²SCAN+rVV10 single point with Bader charges (78 atoms, 60 k-points): 58 s on 16 vCPUs (Intel Xeon)."]}}